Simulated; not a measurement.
{"formula": "InSnSe", "space_group": "P-3m1", "property": "Bader charges", "method": {"name": "r²SCAN+rVV10, with Bader's analysis of the density", "program": "our DFT code", "known_error": "In our tests on over 100 crystals, our DFT code's and VASP's mean charges of an element differed by 0.01 e in the median, and by about 0.3 e at most, in perchlorates, where our DFT code's match a calculation with all the electrons."}, "notes": ["A Bader charge is not an oxidation state: in a salt it's usually smaller, and in an alloy it also counts how the atoms share the space.", "Our own script averages the atoms' charges, and gives any maximum of the density on a bond between two like atoms of a non-metal or metalloid to those atoms.", "Electrons between the atoms, as in an electride, count as an atom's unless the density has a maximum there.", "The values leave out spin–orbit coupling."], "structure": {"cell": {"a": 4.276, "c": 11.943}, "sites": [["In", "2d", "1/3", "2/3", 0.2177], ["Sn", "2d", "1/3", "2/3", 0.4517], ["Se", "2d", "1/3", "2/3", 0.8747]], "relaxed_in": "r²SCAN+rVV10", "starting_structure": "a calculated one from the Alexandria database"}, "values": {"mean_charges_e": {"In": 0.85, "Sn": -0.07, "Se": -0.78}, "mean_basin_volumes_Å3": {"In": 25.1, "Sn": 32.4, "Se": 36.9}}, "ground_state": {"method": "r²SCAN+rVV10", "program": "our DFT code", "energy_above_hull_meV_per_atom": 86, "magnetic_order": "none"}, "run_times": {"this_property": ["Our DFT code, r²SCAN+rVV10 single point with Bader charges (6 atoms, 576 k-points): 21 s on 4 vCPUs (AMD EPYC)."]}}